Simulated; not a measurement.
{"formula": "Mo2Rh5Pt2", "space_group": "C2/m", "property": "Bader charges", "method": {"name": "r²SCAN, with Bader's analysis of the density", "program": "our DFT code", "known_error": "In our tests on over 100 crystals, our DFT code's and VASP's mean charges of an element differed by 0.01 e in the median, and by about 0.3 e at most, in perchlorates, where our DFT code's match a calculation with all the electrons."}, "notes": ["Sites are numbered by element in the order of the structure's list, and are given only where an element's atoms differ by 0.05 e or more.", "A Bader charge is not an oxidation state: in a salt it's usually smaller, and in an alloy it also counts how the atoms share the space.", "Our own script averages the atoms' charges, and gives any maximum of the density on a bond between two like atoms of a non-metal or metalloid to those atoms.", "Electrons between the atoms, as in an electride, count as an atom's unless the density has a maximum there.", "The values leave out spin–orbit coupling."], "values": {"mean_charges_e": {"Mo": 0.98, "Rh": -0.25, "Pt": -0.36}, "charges_of_unlike_sites_e": {"Rh1": -0.43, "Rh2": -0.09, "Rh3": -0.32}, "mean_basin_volumes_Å3": {"Mo": 12.6, "Rh": 14.4, "Pt": 16.3}}, "structure": {"cell": {"a": 8.635, "b": 3.84, "c": 8.248, "beta": 107.92}, "sites": [["Mo", "4i", 0.3455, 0, 0.1237], ["Rh", "2a", 0, 0, 0], ["Rh", "4i", 0.0045, 0, 0.6729], ["Rh", "4i", 0.3314, 0, 0.796], ["Pt", "4i", 0.3285, 0, 0.4392]], "relaxed_in": "r²SCAN", "starting_structure": "a calculated one from the Alexandria database"}, "ground_state": {"method": "r²SCAN", "program": "our DFT code", "energy_above_hull_meV_per_atom": 69, "magnetic_order": "none"}, "run_times": {"this_property": ["Our DFT code, r²SCAN single point with Bader charges (9 atoms, 675 k-points): 14 s on 16 vCPUs (AMD EPYC)."]}}